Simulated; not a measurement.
{"formula": "La3InTe2", "space_group": "Immm", "property": "relaxed structure and formation energy", "method": {"name": "r²SCAN+rVV10", "program": "dft", "known_error": "On compounds with a large volume per atom in our tests, it missed measured formation enthalpies by 0.06 eV per atom and volumes by 1.7% on average. Its competing phases and elements may have used any of our builds. Put on one zero, their energies agreed within 0.13 meV per atom in nine of ten, but about one magnetic run in fifty ended in another state."}, "notes": ["A learned potential took the relaxation's first steps, and DFT finished it. No distortion of lower symmetry was looked for, except any that an order of spins or orbitals brings, so the crystal may be unstable against one.", "The values with spin–orbit coupling rest on a further run, with no atom moved. All the others leave it out.", "The hull is built from a list of measured and predicted phases of these elements, in the same method. Most of those were relaxed by a learned potential and then loosely by DFT, which in a few left the potential's cell as it was.", "The states at the Fermi level are averaged over about 0.1 eV.", "A label such as La1 counts that element's sites, in the structure's order.", "The formation energy is relative to double hcp La, fcc In and trigonal Te.", "Our list of phases has no other structure of this formula, so none was compared."], "values": {"formation_energy_eV_per_atom": -1.432, "energy_above_hull_meV_per_atom": 26, "cohesive_energy_eV_per_atom": 4.82, "band_gap_eV": 0.0, "states_at_fermi_level_per_eV_per_atom": 0.3, "unenhanced_sommerfeld_coefficient_mJ_per_K2_per_mol_of_atoms": 0.71, "density_g_per_cm3": 6.34, "volume_Å3_per_atom": 34.35, "magnetic_order": "none", "formation_energy_with_spin_orbit_eV_per_atom": -1.432, "band_gap_with_spin_orbit_eV": 0.0, "states_at_fermi_level_with_spin_orbit_per_eV_per_atom": 0.3, "dimensions_of_bonding": 3, "is_polar": false, "nearest_neighbours_Å": {"La–In": 3.25, "La–Te": 3.25}, "neighbours": {"La1": "2 In at 3.25 Å and 4 Te at 3.26 Å", "La2": "4 Te at 3.25 Å and 2 In at 3.25 Å [LaTe₄, with angles of 88, 90 and 179°]", "In": "6 La at 3.25 Å [octahedron]", "Te": "6 La (4 at 3.25 and 2 at 3.26 Å) [TeLa₆ octahedron]"}, "lowest_mixture_of_other_formulas": [{"formula": "La4InTe3", "space_group": "I4/mmm", "share_of_atoms": 0.889, "formation_energy_eV_per_atom": -1.556, "structure_is_from": "Alexandria"}, {"formula": "LaIn", "space_group": "I4/mmm", "share_of_atoms": 0.111, "formation_energy_eV_per_atom": -0.664, "structure_is_from": "our own calculations"}], "energy_above_that_mixture_meV_per_atom": 26}, "structure": {"cell": {"a": 4.497, "b": 6.496, "c": 14.111}, "sites": [["La", "2a", 0, 0, 0], ["La", "4i", 0, 0, 0.3338], ["In", "2d", 0.5, 0, 0.5], ["Te", "4j", 0.5, 0, 0.1677]], "relaxed_in": "r²SCAN+rVV10", "before_relaxation": {"source": "a calculated one from the Alexandria database", "space_group": "Immm", "cell": {"a": 4.492, "b": 6.51, "c": 14.181}, "sites": [["La", "2a", 0, 0, 0], ["La", "4i", 0, 0, 0.3318], ["In", "2d", 0.5, 0, 0.5], ["Te", "4j", 0.5, 0, 0.1669]]}}, "notes_on_the_results": {"notes": ["Through its 4 Te, La1 shares edges with 4 La, and corners with 12 La (La–Te–La 90 to 180°). Through its 4 Te, La2 shares edges with 5 La, and corners with 10 La (La–Te–La 88 to 180°). That count leaves out In.", "The relaxed crystal is itself among the listed phases, one from Alexandria.", "No lower state came from starting with parallel or opposed spins."]}, "run_times": {"relaxation_and_ground_state": ["The learned potential PET-MAD, first guess at the structure, which DFT may not use (6 atoms): 9 s on 4 vCPUs (Intel Xeon).", "r²SCAN+rVV10 single point, 13 runs: from 6 s (6 atoms, 240 k-points, light settings) to 35 s (12 atoms, 120 k-points, spin-polarised, light settings) on 4 vCPUs, summing to 3.9 min.", "r²SCAN+rVV10 relaxation (6 atoms, 200 k-points, 4 steps): 26 s on 4 vCPUs (Intel Xeon Platinum 8259CL).", "r²SCAN+rVV10 single point with band energies (6 atoms, 240 k-points, bands at 193 k-points): 42 s on 4 vCPUs (Intel Xeon Platinum 8488C).", "r²SCAN+rVV10 single point with density of states (6 atoms, 135 k-points, 1,080-point k-mesh for the density of states): 22 s on 4 vCPUs (Intel Xeon 6975P-C).", "r²SCAN+rVV10+SOC single point with density of states (6 atoms, 135 k-points, 1,080-point k-mesh for the density of states): 1.9 min on 4 vCPUs (Intel Xeon Platinum 8375C).", "Together these used 29 vCPU-minutes."]}}